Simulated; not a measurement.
{"formula": "BaMgSn6", "space_group": "P4/mmm", "property": "Mössbauer parameters", "of": {"nucleus": "119Sn"}, "method": {"name": "r²SCAN", "program": "dft", "known_error": "In our tests its isomer shifts missed 27 measured ones by 0.12 mm/s on average, and its splittings were typically a quarter off, and too large for tin(II)."}, "notes": ["The parameters are for atoms at rest. Velocities are for the γ ray of 23.87 keV. The splitting has the sign of eQVzz, for the excited level's tabulated quadrupole moment Q of −132 mb (Stone, IAEA, INDC(NDS)-0833, 2021). A site's number counts its element's sites in the structure's order.", "The isomer shift is against CaSnO₃ or SnO₂, from the density at the nucleus by a straight line that is fitted to the measured shifts of 27 sites. How well it ranks similar crystals hasn't been tested.", "Spin–orbit coupling is left out, which can move the gradients at and beside Sn. In our tests it moved some heavy elements' by next to nothing, and Bi's in Bi₂Se₃ by over half.", "The remaining notes are on the crystal's structure and ground state.", "r²SCAN puts grey tin, the reference for Sn, about 0.1 eV per atom too far below white tin, the metal (against the real difference in Mehl et al., arXiv:2010.07168). So a metal's formation energy can be about 0.1 eV too high for each Sn atom, as our fit to measured intermetallics also finds, with a wide scatter. That changes its energy above the hull only where elemental Sn is a competing phase."], "values": {"sites": {"Sn1": {"isomer_shift_mm_per_s": 2.37, "quadrupole_splitting_mm_per_s": 0.57, "Vzz_1e21_V_per_m2": -6.84, "asymmetry": 0, "Vzz_axis": "along c (towards a neighbouring Sn)"}, "Sn2": {"isomer_shift_mm_per_s": 2.37, "quadrupole_splitting_mm_per_s": -0.87, "Vzz_1e21_V_per_m2": 10.4, "asymmetry": 0.23, "Vzz_axis": "at right angles to c"}}, "mean_isomer_shift_mm_per_s": 2.37}, "structure": {"cell": {"a": 5.708, "c": 7.628}, "sites": [["Ba", "1a", 0, 0, 0], ["Mg", "1b", 0, 0, 0.5], ["Sn", "2h", 0.5, 0.5, 0.1927], ["Sn", "4i", 0, 0.5, 0.3118]], "relaxed_in": "r²SCAN", "starting_structure": "a calculated one from the Alexandria database"}, "ground_state": {"method": "r²SCAN", "program": "dft", "energy_above_hull_meV_per_atom": 138, "magnetic_order": "none"}, "notes_on_the_results": {"notes": ["By Löwdin's projections, Sn1's valence shell holds 1.48 s and 2.55 p electrons, of which the p orbital along the axis of Vzz holds 0.89 electrons, and the two across it 0.83 each on average; Sn2's valence shell holds 1.53 s and 2.80 p electrons, of which the p orbital along the axis of Vzz holds 0.78 electrons, and the two across it 1.01 each on average. These counts move charge from anions to cations, so they compare only between sites with like neighbours, and to about 0.03 electron. In our tests such counts followed large changes of a gradient, but not always those of about 10%. In a few test crystals an s electron was worth about +3.6 mm/s of shift, and a p electron −0.4."]}, "run_times": {"this_property": ["r²SCAN single point with electric field gradients (8 atoms, 1,600 k-points): 19 s on 16 vCPUs (Intel Xeon).", "r²SCAN single point with electric field gradients (8 atoms, 768 k-points): 38 s on 4 vCPUs (Intel Xeon).", "r²SCAN single point (8 atoms, 360 k-points): 26 s on 4 vCPUs (Intel Xeon).", "Together these used 9.3 vCPU-minutes."]}}